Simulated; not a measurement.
{"formula": "Nb2MnRh3", "space_group": "Cmmm", "property": "magnetic ground state among collinear orders", "method": {"name": "r²SCAN", "program": "dft", "known_error": "On metals of V to Ni other than oxides and halides in our tests, it told rightly whether a magnet has a net moment or is an antiferromagnet in 82 of 96, made strong magnets' net moments 14% too large on average, and gave moments to 13 of 22 that have no magnetic order. Its competing phases and elements may have used any of our builds. Put on one zero, their energies agreed within 0.13 meV per atom in nine of ten, but about one magnetic run in fifty ended in another state."}, "notes": ["The moments are spins alone, and a site's is that within a sphere whose radius is about 0.4 of its atom's shortest bond.", "A label such as Rh1 counts that element's sites, in the structure's order.", "Moments that are too large can reverse the polarisation's sign, as they do in iron.", "In our tests r²SCAN made most magnetic metals' net moments too large, a few by over half. A weak moment can be several times too large, and even a large one may not be real."], "caution": "Some of these results are doubtful; see the notes after them.", "values": {"magnetic_order": "ferromagnetic", "kind_of_order_is_decided_in_this_method": true, "net_moment_μB_per_formula_unit": 2.06, "magnetisation_T": 0.27, "site_moments_μB": {"Nb": -0.49, "Mn": 3.54, "Rh1": 0.04, "Rh2": -0.07}, "spin_polarisation_at_fermi_level_percent": -49, "list_of_orders": [{"order": "parallel spins", "energy_meV_per_magnetic_atom": 0}, {"order": "spins opposed in none of the Mn–Mn pairs at 3.72 Å, none at 4.02 Å and half at 6.35 Å", "energy_meV_per_magnetic_atom": 78}, {"order": "spins opposed in none of the Mn–Mn pairs at 3.72 Å, none at 4.02 Å and all at 6.35 Å", "energy_meV_per_magnetic_atom": 169}, {"order": "spins opposed in none of the Mn–Mn pairs at 3.72 Å, all at 4.02 Å and half at 6.35 Å", "energy_meV_per_magnetic_atom": 176}, {"order": "spins opposed in all of the Mn–Mn pairs at 3.72 Å, none at 4.02 Å and none at 6.35 Å", "energy_meV_per_magnetic_atom": 225}]}, "structure": {"cell": {"a": 4.019, "b": 12.048, "c": 3.72}, "sites": [["Nb", "4i", 0, 0.3388, 0], ["Mn", "2a", 0, 0, 0], ["Rh", "2c", 0.5, 0, 0.5], ["Rh", "4j", 0, 0.1652, 0.5]], "relaxed_in": "r²SCAN", "starting_structure": "a calculated one from the Alexandria database"}, "ground_state": {"method": "r²SCAN", "program": "dft", "energy_above_hull_meV_per_atom": 11}, "notes_on_the_results": {"notes": ["By their coarse meshes of k-points, the list's energies can be several meV off.", "The polarisation is averaged over about 0.1 eV, and is negative since it favours the minority spin.", "The opposed moments on Nb are too small to count in the order's name, and over 0.5 μB they would make it ferrimagnetic.", "This is the lowest state found from eight collinear starts. The list's distances and energies, per Mn, are from rougher runs with fewer k-points, on the structure relaxed from parallel spins. With the two compared states relaxed and with the full k-points, the best other state of short period (spins opposed in none of the pairs at 3.72 Å, none at 4.02 Å and all at 6.35 Å) lies 155 meV per Mn higher. An order that turns over less often, as with two layers up and two down, or unevenly, as with one spin in four, lies closer to parallel spins, at +67 meV per Mn with the full k-points, but isn't counted as the best other state. The list leaves out further states, from +253 up."]}}